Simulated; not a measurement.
{"formula": "Y2Zn5Sn", "space_group": "Cmcm", "property": "plasma frequency and Fermi velocity", "method": {"name": "r²SCAN", "program": "The DFT code and BoltzTraP2 26.3.1", "known_error": "In our tests on 28 metals, its plasma frequencies missed the measured ones by 13% in the median and were mostly too high, most of all in the magnets Fe and FeSn, at 1.7 and 2.6 times the measured."}, "notes": ["BoltzTraP2 interpolated the bands from 833 irreducible k-points. The sums over the Fermi surface are at 300 K, without spin–orbit coupling. The plasma frequency is Drude's, unscreened. All electrons are taken to have one mean free path λ, which isn't calculated. Correlations that make electrons heavier are left out."], "structure": {"cell": {"a": 4.305, "b": 16.138, "c": 8.939}, "sites": [["Y", "4a", 0, 0, 0], ["Y", "4c", 0, 0.2023, 0.25], ["Zn", "4c", 0, 0.3902, 0.25], ["Zn", "8f", 0, 0.1868, 0.6089], ["Zn", "8f", 0, 0.3435, 0.5183], ["Sn", "4c", 0, 0.5521, 0.25]], "relaxed_in": "r²SCAN", "starting_structure": "a calculated one from the Alexandria database"}, "values": {"plasma_frequency_eV": 3.25, "rms_fermi_velocity_1e5_m_per_s": 4.76, "resistivity_times_mean_free_path_1e-16_ohm_m2": 24.7, "lowest_plasma_frequency_eV": 1.9, "highest_plasma_frequency_eV": 4.58, "resistivity_times_mean_free_path_along_best_axis_1e-16_ohm_m2": 13.3, "resistivity_times_mean_free_path_along_worst_axis_1e-16_ohm_m2": 63.0}, "ground_state": {"method": "r²SCAN", "program": "dft", "energy_above_hull_meV_per_atom": 0, "magnetic_order": "none"}, "notes_on_the_results": {"notes": ["The plasma frequency is 4.58 eV along a, 2.67 along c and 1.90 along b, with a root mean square of 3.25. On their own k-mesh, these sums have 0.35 states per eV and atom at the Fermi level.", "The resistivity times λ is 13.3 × 10⁻¹⁶ Ω m² along a, 33.1 along c and 63.0 along b, with a harmonic mean of 24.7."]}, "run_times": {"this_property": ["r²SCAN single point with band energies, 7 runs (16 atoms, 160 k-points): from 13 s (bands at 64 k-points) to 45 s (bands at 833 k-points) on 16 vCPUs (AMD EPYC), summing to 3.2 min.", "BoltzTraP2, band interpolation and Boltzmann transport, 4 runs (16 atoms, 7 bands): from 3 s (64 irreducible k-points) to 6 s (833 irreducible k-points) on 4 vCPUs (AMD EPYC), summing to 15 s.", "Together these used 53 vCPU-minutes."]}}